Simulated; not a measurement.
{"formula": "MnRuSi2", "space_group": "P4/mmm", "property": "relaxed structure and formation energy", "method": {"name": "r²SCAN", "program": "dft", "known_error": "On magnetic metals in our tests, it missed measured formation enthalpies by 0.08 eV per atom and volumes by 2% on average. Its competing phases and elements may have used any of our builds. Put on one zero, their energies agreed within 0.13 meV per atom in nine of ten, but about one magnetic run in fifty ended in another state."}, "notes": ["A learned potential took the relaxation's first steps, and DFT finished it. No distortion of lower symmetry was looked for, except any that an order of spins or orbitals brings, so the crystal may be unstable against one.", "The hull is built from a list of measured and predicted phases of these elements, in the same method. Most of those were relaxed by a learned potential and then loosely by DFT, which in a few left the potential's cell as it was.", "In our tests the cohesive energies of 22 transition metals missed by 0.4 eV per atom on average, and a compound carries its elements' errors in proportion.", "The states at the Fermi level are averaged over about 0.1 eV.", "The formation energy is relative to antiferromagnetic δ-Mn (lower in r²SCAN than its usual form), hcp Ru and diamond Si.", "Our list of phases has no other structure of this formula, so none was compared.", "r²SCAN can give a metal moments that are too large, or that the real one lacks, and can choose the wrong order."], "values": {"formation_energy_eV_per_atom": -0.4, "energy_above_hull_meV_per_atom": 129, "cohesive_energy_eV_per_atom": 5.12, "band_gap_eV": 0.0, "states_at_fermi_level_per_eV_per_atom": 0.42, "unenhanced_sommerfeld_coefficient_mJ_per_K2_per_mol_of_atoms": 0.99, "density_g_per_cm3": 7.67, "volume_Å3_per_atom": 11.48, "magnetic_order": "ferromagnetic", "kind_of_order_is_decided_in_this_method": true, "net_moment_μB_per_formula_unit": 0.55, "dimensions_of_bonding": 3, "is_polar": false, "nearest_neighbours_Å": {"Mn–Si": 2.41, "Ru–Si": 2.52}, "neighbours": {"Mn": "8 Si at 2.41 Å, 2 Ru at 2.83 Å and 4 Mn at 2.85 Å", "Ru": "8 Si at 2.52 Å, 2 Mn at 2.83 Å and 4 Ru at 2.85 Å", "Si": "4 Mn at 2.41 Å, 4 Ru at 2.52 Å and 5 Si (1 at 2.64 and 4 at 2.85 Å)"}, "lowest_mixture_of_other_formulas": [{"formula": "Ru2Si3", "space_group": "Pbcn", "share_of_atoms": 0.5, "formation_energy_eV_per_atom": -0.623, "structure_is_from": "the Materials Project"}, {"formula": "Mn5Si3", "space_group": "P6_3/mcm", "share_of_atoms": 0.4, "formation_energy_eV_per_atom": -0.378, "structure_is_from": "the Materials Project"}, {"formula": "RuSi", "space_group": "P2_13", "share_of_atoms": 0.1, "formation_energy_eV_per_atom": -0.66, "structure_is_from": "the Materials Project"}], "energy_above_that_mixture_meV_per_atom": 129}, "structure": {"cell": {"a": 2.846, "c": 5.669}, "sites": [["Mn", "1a", 0, 0, 0], ["Ru", "1b", 0, 0, 0.5], ["Si", "2h", 0.5, 0.5, 0.233]], "relaxed_in": "r²SCAN", "before_relaxation": {"source": "a calculated one from the Alexandria database", "space_group": "P4/mmm", "cell": {"a": 2.875, "c": 5.728}, "sites": [["Mn", "1a", 0, 0, 0], ["Ru", "1b", 0, 0, 0.5], ["Si", "2h", 0.5, 0.5, 0.2335]]}}, "run_times": {"relaxation_and_ground_state": ["The learned potential PET-OMat, first guess at the structure, which DFT may not use (4 atoms): 11 s on 4 vCPUs (AMD EPYC).", "r²SCAN single point, 13 runs: from 3 s (4 atoms, 648 k-points, light settings) to 13 s (8 atoms, 360 k-points, spin-polarised, light settings) on 4 vCPUs (AMD EPYC), summing to 79 s.", "r²SCAN single point, 4 runs (spin-polarised): from 7 s (8 atoms, 864 k-points) to 38 s (16 atoms, 1,152 k-points) on 16 vCPUs, summing to 80 s.", "r²SCAN relaxation, 2 runs (4 atoms, 810 k-points, spin-polarised, 6 steps): 9 to 13 s each on 4 vCPUs (AMD EPYC).", "r²SCAN relaxation, 7 runs (spin-polarised): from 10 s (8 atoms, 864 k-points, 4 steps) to 42 s (16 atoms, 1,152 k-points, 5 steps) on 16 vCPUs, summing to 2.9 min.", "r²SCAN single point, 3 runs (8 atoms, spin-polarised, light settings): from 16 s (360 k-points) to 25 s (400 k-points) on 4 vCPUs (AMD EPYC), summing to 64 s.", "r²SCAN single point, 2 runs (16 atoms, spin-polarised, light settings): 17 s (256 k-points) and 18 s (180 k-points) on 16 vCPUs.", "r²SCAN single point with band energies (4 atoms, 4,608 k-points, bands at 369 k-points, spin-polarised): 9 s on 16 vCPUs (AMD EPYC).", "Together these used 91 vCPU-minutes."]}}